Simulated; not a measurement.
{"material": "amorphous SiO₂/largely crystalline HfO₂ with an oxide layer of 50% Dy and 50% Hg", "family": "dipole layers between amorphous silica and largely crystalline hafnia", "design": {"dopant": "Hg", "codopant": "Dy", "share": 50}, "added_cations_1e14_per_cm2": {"Dy": 3.63, "Hg": 3.63}, "method": "Learned potentials made this structure. NEP89 quenched the two films, and PET-MAD relaxed them, and then, with every mass set to 25 u, melted the middle of the stack at 5000 K, held it at 3200 K for 4.5 ps, cooled it to 1400 K in 9 ps and then to 100 K, and relaxed it. r²SCAN in our DFT code at 500 eV (PAW, Γ point, dipole correction) then relaxed it for up to 12 steps, towards 0.12 eV/Å. Atoms tagged 0 stayed where the potentials put them, and those tagged 2 moved as one body. The undoped stacks' and crystalline oxides' values were calculated beforehand in our DFT code, with the same PAW files. A threshold shift is the vacuum step of a blank, which is the same stack with a layer of HfO₂, less this stack's. The learned potential is poor for open 4f shells, so it melted Y in place of Dy, and only the DFT relaxation tells the two apart. There Dy is trivalent, with its 4f electrons held in the core, so their levels are left out of the gap.", "check_against_measurements": "This method missed its check: for six elements, differences between mean shifts were 0.32 V off, where 0.25 was allowed and predicting no change gives 0.44. That supports a large change's direction, and not its size. The other quantities are unchecked. Measured with Dy alone, in other stacks: about −0.25 V from a 1 nm cap, of which an unknown share reached the interface (Van Elshocht et al., Journal of Vacuum Science and Technology B 27, 209, 2009). No measured shift was compared for Hg.", "limits": "There is no silicon channel, gate metal or fixed charge, and the layer was put at the interface by hand. The potentials have no explicit long-range electrostatics. PET-MAD's energies favour large dipoles more than r²SCAN's do, so it probably exaggerates differences between layers. The slab's free faces can set its gap. The melt's height is fixed by an assumed volume for each oxide, which the added thickness mostly repeats.", "note": "This is one small glass. Its step scatters from glass to glass by 0.6 to 1.2 V, depending on the layer, so only the mean of many is a prediction. A state's shares are as our DFT code divides it among the atoms, and another division would give other shares.", "caution": "Some of these results are doubtful; see the notes after them.", "zero_of_the_shifts": "The blank only adds HfO₂ to HfO₂, which should shift nothing, yet its vacuum step lies 0.26 ± 0.05 V from that of the stack with no layer, for an unknown cause. So the zero of these shifts is unsure by about that much, and those from the blank were mostly more negative than the measured ones.", "r2SCAN": {"vacuum_step_hafnia_less_silica_eV": -1.42, "slab_gap_eV": 3.303, "highest_filled_state_shares": {"O": 0.91, "Si": 0.01, "Hf": 0.02, "Dy": 0.0, "Hg": 0.06}, "lowest_empty_state_shares": {"O": 0.5, "Si": 0.02, "Hf": 0.07, "Dy": 0.03, "Hg": 0.38}, "threshold_shift_V": -0.003, "largest_force_left_eV_per_angstrom": 0.103, "dopants": {"Dy": {"effective_coordination_number": 5.61, "oxygen_bond_angstrom": 2.294, "share_of_its_oxygens_on_Si": 0.33, "share_of_its_oxygens_on_Hf": 0.67}, "Hg": {"effective_coordination_number": 2.44, "oxygen_bond_angstrom": 2.041, "share_of_its_oxygens_on_Si": 0.5, "share_of_its_oxygens_on_Hf": 0.6}}, "Si_O_Si_bridges": 42, "oxygens_on_one_Si": 12, "O_O_bonds": 0}, "structure_from_the_learned_potentials": {"cell_angstrom": [10.5, 10.5, 29.0], "elements": "O O Si O O O O O O Si Si O Si Si Si O O O Si O O O Si O O O Si Si O O Si O O O Si O Si O O Si O O O O O Si O Si O Si Si O O Si Si Si O O O O O Si O O O O Si Si O O O O Hf Hf O Hf O O Hf O Hf O O Hf Hf O Hf O Hf O O O O O O Hf O O O O O Hf O Hf O O Hf Hf O O Hf O O O O O O O O O Hf O O O O Hf O O Hf Hf Hf O O Hf O Hf Hf O O O O O Hf O Dy O O O Dy O O Hg O Dy Hg O Hg O O O Hg Dy", "tags": "100001000111110101000100000111101001000111011101100111001001000100101010111212121111222121222211111122111121212122212122121122121111222222221122111111111111111111", "positions_angstrom": [[5.261, 4.365, 10.183], [2.27, 1.735, 8.367], [4.449, 5.534, 6.169], [8.019, 7.15, 5.176], [8.524, 3.012, 6.401], [0.101, 5.003, 10.556], [5.318, 6.712, 5.428], [0.569, 9.319, 8.617], [6.514, 10.289, 7.667], [2.778, 0.732, 9.569], [1.619, 6.84, 14.606], [5.854, 8.755, 9.786], [10.356, 1.874, 14.27], [0.622, 1.233, 11.517], [6.81, 8.898, 8.484], [9.696, 0.525, 14.991], [5.598, 1.404, 5.804], [8.29, 9.188, 9.12], [6.651, 0.181, 6.069], [6.735, 7.722, 7.374], [9.37, 0.597, 7.82], [5.864, 10.482, 14.802], [8.494, 4.187, 7.514], [1.124, 5.967, 8.292], [9.398, 8.479, 6.867], [2.342, 7.92, 7.145], [1.857, 1.486, 6.779], [9.956, 3.59, 10.128], [3.951, 1.527, 10.256], [0.202, 6.084, 14.854], [8.522, 2.017, 12.09], [7.057, 4.287, 8.214], [3.368, 5.703, 11.486], [2.818, 5.676, 6.075], [5.484, 4.293, 8.559], [1.884, 7.312, 13.085], [4.62, 2.615, 6.302], [8.17, 0.663, 5.632], [8.886, 5.684, 7.097], [5.356, 8.189, 11.225], [9.534, 0.802, 11.592], [5.837, 6.648, 11.319], [1.88, 10.378, 6.547], [3.741, 8.282, 11.376], [0.614, 2.578, 10.616], [0.446, 6.329, 9.689], [4.791, 5.529, 7.764], [2.625, 7.13, 11.652], [5.998, 9.036, 12.469], [1.972, 9.331, 7.78], [1.638, 6.504, 6.826], [8.6, 3.201, 10.967], [0.973, 1.454, 13.115], [4.954, 5.269, 11.541], [9.27, 1.555, 6.497], [6.573, 7.714, 5.754], [9.536, 7.078, 9.494], [0.367, 1.914, 6.22], [4.869, 4.063, 5.569], [7.138, 8.35, 14.871], [4.868, 2.918, 7.903], [9.285, 6.987, 6.215], [3.149, 9.836, 8.772], [7.088, 1.482, 12.501], [9.59, 3.572, 8.542], [6.321, 9.27, 5.282], [5.822, 9.007, 14.114], [9.541, 9.507, 8.123], [1.677, 0.306, 10.743], [3.066, 2.214, 5.982], [1.466, 7.253, 10.544], [0.346, 6.641, 5.824], [5.025, 4.081, 19.605], [8.406, 4.356, 19.694], [10.232, 0.517, 20.167], [3.177, 0.648, 22.286], [5.372, 7.955, 19.575], [8.427, 9.739, 21.808], [4.846, 9.778, 19.51], [6.676, 7.334, 23.821], [10.287, 1.896, 18.589], [8.561, 2.918, 18.157], [1.411, 3.132, 18.216], [6.858, 1.658, 18.547], [10.176, 5.895, 22.298], [3.173, 4.521, 23.771], [8.43, 3.23, 23.394], [3.916, 3.514, 15.795], [4.928, 8.482, 23.392], [7.962, 8.068, 18.761], [1.428, 7.011, 22.005], [4.925, 1.766, 22.001], [4.927, 7.013, 22.003], [3.175, 9.772, 23.754], [9.352, 8.025, 16.468], [8.641, 9.618, 19.717], [5.679, 10.398, 17.736], [1.038, 0.41, 17.968], [8.591, 0.347, 18.11], [10.451, 8.527, 19.37], [10.175, 7.333, 23.82], [3.177, 5.894, 22.298], [9.203, 8.033, 13.274], [1.247, 4.608, 19.605], [5.128, 7.258, 16.855], [8.306, 5.649, 18.068], [6.676, 5.898, 22.295], [8.816, 7.008, 14.844], [10.181, 2.081, 23.814], [6.83, 3.048, 20.028], [8.427, 8.485, 23.392], [3.091, 8.944, 18.422], [8.432, 4.49, 21.815], [1.431, 1.765, 21.996], [1.422, 9.737, 21.807], [6.756, 0.225, 20.099], [6.679, 9.777, 23.764], [5.506, 4.941, 17.925], [4.932, 9.738, 21.808], [10.182, 4.523, 23.772], [1.579, 9.817, 19.49], [3.177, 2.078, 23.821], [6.638, 5.589, 20.164], [3.238, 10.449, 15.952], [4.922, 4.487, 21.815], [4.926, 3.23, 23.396], [10.066, 5.816, 20.112], [6.677, 4.524, 23.766], [3.642, 8.537, 16.397], [6.362, 6.743, 18.39], [9.829, 6.977, 18.181], [3.192, 5.019, 19.972], [8.425, 7.014, 22.003], [10.179, 0.646, 22.288], [6.677, 2.084, 23.817], [1.427, 8.481, 23.392], [6.677, 0.648, 22.289], [3.179, 7.331, 23.824], [10.176, 9.775, 23.763], [8.428, 1.765, 22.001], [10.185, 3.263, 20.068], [4.924, 2.343, 18.481], [1.43, 3.23, 23.394], [1.427, 4.486, 21.812], [4.681, 1.513, 16.233], [3.19, 0.345, 20.198], [1.805, 8.07, 15.68], [5.246, 4.707, 13.01], [1.836, 4.188, 16.273], [0.947, 5.751, 17.884], [6.952, 1.82, 16.404], [7.561, 3.663, 15.779], [4.507, 8.148, 14.511], [4.95, 5.405, 15.103], [9.164, 7.688, 11.362], [7.401, 5.555, 15.114], [1.091, 10.303, 15.712], [2.796, 5.836, 15.099], [9.141, 2.634, 13.494], [0.498, 2.769, 15.418], [5.519, 1.436, 11.357], [7.803, 10.171, 16.013]]}, "structure_after_r2SCAN": {"cell_angstrom": [10.5, 10.5, 29.0], "elements": "O O Si O O O O O O Si Si O Si Si Si O O O Si O O O Si O O O Si Si O O Si O O O Si O Si O O Si O O O O O Si O Si O Si Si O O Si Si Si O O O O O Si O O O O Si Si O O O O Hf Hf O Hf O O Hf O Hf O O Hf Hf O Hf O Hf O O O O O O Hf O O O O O Hf O Hf O O Hf Hf O O Hf O O O O O O O O O Hf O O O O Hf O O Hf Hf Hf O O Hf O Hf Hf O O O O O Hf O Dy O O O Dy O O Hg O Dy Hg O Hg O O O Hg Dy", "tags": "100001000111110101000100000111101001000111011101100111001001000100101010111212121111222121222211111122111121212122212122121122121111222222221122111111111111111111", "positions_angstrom": [[5.294, 4.278, 10.164], [2.27, 1.735, 8.367], [4.449, 5.534, 6.169], [8.019, 7.15, 5.176], [8.524, 3.012, 6.401], [0.105, 5.022, 10.557], [5.318, 6.712, 5.428], [0.569, 9.319, 8.617], [6.514, 10.289, 7.667], [2.827, 0.737, 9.546], [1.928, 6.633, 14.581], [5.81, 8.722, 9.713], [10.55, 1.724, 14.238], [0.713, 1.256, 11.459], [6.81, 8.898, 8.484], [10.082, 0.25, 14.816], [5.598, 1.404, 5.804], [8.286, 9.191, 9.118], [6.651, 0.181, 6.069], [6.735, 7.722, 7.374], [9.37, 0.597, 7.82], [6.235, 10.227, 14.65], [8.494, 4.187, 7.514], [1.124, 5.967, 8.292], [9.398, 8.479, 6.867], [2.342, 7.92, 7.145], [1.857, 1.486, 6.779], [9.987, 3.604, 10.119], [4.001, 1.517, 10.251], [0.543, 5.801, 14.782], [8.615, 1.969, 12.101], [7.057, 4.287, 8.214], [3.51, 5.619, 11.543], [2.818, 5.676, 6.075], [5.484, 4.293, 8.559], [2.071, 7.238, 13.095], [4.62, 2.615, 6.302], [8.17, 0.663, 5.632], [8.886, 5.684, 7.097], [5.47, 8.1, 11.157], [9.641, 0.781, 11.573], [5.947, 6.56, 11.208], [1.88, 10.378, 6.547], [3.874, 8.217, 11.4], [0.666, 2.588, 10.545], [0.509, 6.344, 9.712], [4.791, 5.529, 7.764], [2.777, 7.052, 11.658], [6.274, 8.923, 12.302], [1.972, 9.331, 7.78], [1.638, 6.504, 6.826], [8.685, 3.193, 11.026], [1.153, 1.528, 13.023], [5.094, 5.188, 11.519], [9.27, 1.555, 6.497], [6.573, 7.714, 5.754], [9.648, 7.184, 9.559], [0.367, 1.914, 6.22], [4.869, 4.063, 5.569], [7.469, 8.064, 14.599], [4.868, 2.918, 7.903], [9.285, 6.987, 6.215], [3.149, 9.836, 8.772], [7.165, 1.458, 12.465], [9.59, 3.572, 8.542], [6.321, 9.27, 5.282], [6.149, 8.779, 13.936], [9.541, 9.507, 8.123], [1.738, 0.297, 10.71], [3.066, 2.214, 5.982], [1.622, 7.177, 10.547], [0.346, 6.641, 5.824], [5.57, 3.808, 19.295], [8.953, 4.059, 19.38], [10.79, 0.263, 19.84], [3.742, 0.341, 21.973], [5.898, 7.645, 19.278], [8.991, 9.432, 21.494], [5.396, 9.471, 19.243], [7.24, 7.028, 23.507], [10.84, 1.638, 18.216], [9.072, 2.626, 17.864], [2.019, 2.854, 17.944], [7.383, 1.371, 18.271], [10.741, 5.588, 21.984], [3.737, 4.214, 23.458], [8.994, 2.924, 23.08], [4.285, 3.242, 15.565], [5.492, 8.175, 23.078], [8.516, 7.722, 18.624], [1.992, 6.704, 21.692], [5.49, 1.459, 21.687], [5.492, 6.707, 21.689], [3.739, 9.465, 23.441], [9.646, 7.79, 16.287], [9.208, 9.346, 19.414], [6.227, 10.106, 17.476], [1.59, 0.142, 17.65], [9.106, 0.056, 17.803], [11.016, 8.262, 19.046], [10.74, 7.027, 23.507], [3.741, 5.588, 21.984], [9.756, 8.068, 13.354], [1.812, 4.324, 19.307], [5.574, 6.998, 16.613], [8.866, 5.35, 17.754], [7.24, 5.591, 21.981], [9.171, 6.791, 14.684], [10.745, 1.774, 23.501], [7.362, 2.77, 19.735], [8.991, 8.178, 23.079], [3.626, 8.645, 18.194], [8.996, 4.183, 21.501], [1.995, 1.458, 21.682], [1.987, 9.43, 21.494], [7.312, -0.072, 19.813], [7.244, 9.47, 23.45], [6.028, 4.671, 17.59], [5.497, 9.431, 21.495], [10.746, 4.216, 23.458], [2.114, 9.574, 19.195], [3.741, 1.771, 23.507], [7.176, 5.297, 19.832], [3.66, 10.153, 15.704], [5.487, 4.18, 21.502], [5.491, 2.924, 23.082], [10.611, 5.535, 19.803], [7.242, 4.217, 23.452], [4.024, 8.231, 16.192], [6.906, 6.474, 18.089], [10.371, 6.69, 17.921], [3.755, 4.762, 19.687], [8.99, 6.707, 21.69], [10.743, 0.339, 21.974], [7.241, 1.777, 23.503], [1.992, 8.174, 23.078], [7.241, 0.342, 21.975], [3.744, 7.024, 23.51], [10.741, 9.468, 23.449], [8.993, 1.458, 21.687], [10.74, 2.983, 19.72], [5.442, 2.064, 18.206], [1.994, 2.923, 23.08], [1.992, 4.179, 21.499], [5.106, 1.254, 16.035], [3.748, 0.078, 19.892], [2.081, 7.82, 15.698], [5.509, 4.568, 12.918], [2.233, 3.913, 16.011], [1.488, 5.458, 17.605], [7.389, 1.55, 16.151], [7.921, 3.438, 15.6], [4.835, 7.912, 14.295], [5.355, 5.17, 15.04], [9.45, 7.869, 11.439], [7.756, 5.33, 14.937], [1.561, 10.11, 15.342], [3.18, 5.683, 14.992], [9.27, 2.465, 13.538], [0.626, 2.542, 15.485], [5.6, 1.415, 11.308], [8.19, 9.875, 15.796]]}, "notes_on_the_results": {"known_limit": "Where our DFT code holds a lanthanide's 4f shell in the core, it uses pslibrary's PAW files with an added f projector. That projector was set by agreement with VASP, so a repeat in VASP isn't wholly independent. "}, "run_times": ["melt and quench of 2 cells with the learned potential PET-MAD, 64 runs (162 atoms): 2,277 to 5,205 s each on 4 vCPUs (AMD EPYC, Intel Xeon).", "r²SCAN relaxation in our DFT code, 122 runs (162 atoms): 187 to 1,549 s each on 16 vCPUs (AMD EPYC, Intel Xeon).", "HSE06 single point in our DFT code, 3 runs (162 atoms): 560 to 1,473 s each on 16 vCPUs (AMD EPYC, Intel Xeon)."]}